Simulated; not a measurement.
{"formula": "BaCu3", "space_group": "R-3m", "property": "optical response and colour of a metal", "method": {"name": "r²SCAN", "program": "dft", "known_error": "In our tests on 21 metals, its reflectance near 633 nm missed the measured one by 4 percentage points in the median, but by 19 to 28 in copper, TiN and AuAl₂, and in an earlier test by 38 in VN."}, "notes": ["The spectrum is that of independent particles, without local fields or spin–orbit coupling. The free electrons' damping isn't calculated, but taken as 0.1 eV. The transitions between bands are smeared by 0.1 eV, and their lifetimes, which would smooth peaks and dips, are left out.", "A reflectance is a flat surface's at normal incidence, and the colour is that of its mirror reflection in daylight. They and ε are means over polarisations. The film is free-standing and has that mean ε, and the sunlight is AM1.5G. The sphere is far smaller than the wavelength, and a value for a range is a mean over photon energy.", "r²SCAN puts the filled d bands of Cu too high, so any transitions from them begin too low, in a true metal by some tenths of an eV.", "The lowest plasmon is taken as the first energy at which ε₁ rises through zero with an ε₂ under 2, or under 5 if that zero is sharp. The strongest peak of energy loss can lie far higher."], "values": {"unscreened_plasma_energy_of_free_electrons_eV": 4.17, "least_unscreened_plasma_energy_over_polarisations_eV": 2.31, "polarisation_of_plasmon_and_onset": "across c", "lowest_plasmon_eV": 6.92, "interband_onset_eV": null, "reflectance_percent": {"450 nm": 53, "550 nm": 50, "633 nm": 58, "650 nm": 58}, "permittivity_at_633_nm": {"ε1": -7.2, "ε2": 9.6}, "interband_ε2": {"0.5 eV": 70, "0.75 eV": 57, "1 eV": 29, "1.25 eV": 17, "1.5 eV": 12, "2 eV": 8.7, "3 eV": 6.3, "5 eV": 4.1}, "plasmonic_quality_−ε1/ε2_at_633_nm": 0.75, "colour_CIELAB": {"L*": 77, "a*": 4, "b*": -1, "C*": 4}, "sunlight_absorbed_by_an_opaque_piece_percent": 39, "daylight_through_a_10_nm_film_percent": 42, "width_of_hyperbolic_range_eV": 0.0, "absorption_of_a_small_sphere_in_water_um2_per_um3": {"400 to 700 nm": 23, "700 to 1350 nm": 6.8}, "mean_interband_ε2_from_800_to_2500_nm": 35}, "structure": {"cell": {"a": 4.234, "c": 16.499}, "sites": [["Ba", "3a", 0, 0, 0], ["Cu", "3b", 0, 0, 0.5], ["Cu", "6c", 0, 0, 0.1867]], "relaxed_in": "r²SCAN", "starting_structure": "a calculated one from the Alexandria database"}, "ground_state": {"method": "r²SCAN", "program": "dft", "energy_above_hull_meV_per_atom": 0, "magnetic_order": "none"}, "notes_on_the_results": {"notes": ["The free electrons' plasma energy is 4.17 eV (4.8 across c and 2.3 along c). The plasmon is given for light polarised across c, where the crystal conducts best. With the transitions between bands, the lowest plasmon lies at 6.92 eV, where that polarisation's ε₁ rises through zero and ε₂, with the free electrons' part, is 1.5. By axis, the lowest plasmons are: 6.92 eV across c and none under 8 eV (a zero at 1.33 eV is too damped) along c.", "For light polarised across c, the ε₂ of the transitions between bands is already over 1 at 0.3 eV, the lowest energy that is looked at, so no onset is given. A clear window, in which it stays under 1 just above the plasmon, is looked for only where the plasmon lies under 5 eV.", "At 633 nm, by axis, ε is −12 + 11i across c and 2.4 + 7.0i along c. Depending on the polarisation, it reflects 71% across c and 31% along c, a contrast of 40 points.", "The absorption of a small sphere of it in water has no strong, clear peak between 0.5 and 5 eV, but rises to 107 μm² per μm³ by 5 eV. The sphere's plasmon needs ε₁ near −3.5 and a small ε₂.", "From 1.33 eV to 3.83 eV, ε₁ is negative for one polarisation and positive for another, and that is the widest of several such stretches. But to count as hyperbolic it has to be larger in size than ε₂ in both, and no such range is 0.05 eV wide. Within that stretch it comes nearest at 2.45 eV, where ε is −8.3 + 9.6i across c and 5.4 + 6.3i along c."]}, "run_times": {"this_property": ["r²SCAN single point with independent-particle optics (4 atoms, 700 k-points, 175-point k-mesh for the optics, 65 bands, k·p interpolation between the k-points): 22 s on 4 vCPUs (AMD EPYC)."]}}